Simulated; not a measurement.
{"formula": "Pd7InTe2", "space_group": "I4/mmm", "property": "Bader charges", "method": {"name": "r²SCAN, with Bader's analysis of the density", "program": "our DFT code", "known_error": "In our tests on over 100 crystals, our DFT code's and VASP's mean charges of an element differed by 0.01 e in the median, and by about 0.3 e at most, in perchlorates, where our DFT code's match a calculation with all the electrons."}, "notes": ["Sites are numbered by element in the order of the structure's list, and are given only where an element's atoms differ by 0.05 e or more.", "A Bader charge is not an oxidation state: in a salt it's usually smaller, and in an alloy it also counts how the atoms share the space.", "Our own script averages the atoms' charges, and gives any maximum of the density on a bond between two like atoms of a non-metal or metalloid to those atoms.", "Electrons between the atoms, as in an electride, count as an atom's unless the density has a maximum there.", "The values leave out spin–orbit coupling."], "values": {"mean_charges_e": {"Pd": -0.19, "In": 0.84, "Te": 0.25}, "charges_of_unlike_sites_e": {"Pd1": -0.27, "Pd2": -0.11, "Pd3": -0.21}, "mean_basin_volumes_Å3": {"Pd": 17.9, "In": 14.8, "Te": 21.4}}, "structure": {"cell": {"a": 4.082, "c": 21.928}, "sites": [["Pd", "2a", 0, 0, 0], ["Pd", "4d", 0, 0.5, 0.25], ["Pd", "8g", 0, 0.5, 0.0888], ["In", "2b", 0, 0, 0.5], ["Te", "4e", 0, 0, 0.1679]], "relaxed_in": "r²SCAN", "starting_structure": "a calculated one from the Alexandria database"}, "ground_state": {"method": "r²SCAN", "program": "our DFT code", "energy_above_hull_meV_per_atom": 35, "magnetic_order": "none"}, "run_times": {"this_property": ["Our DFT code, r²SCAN single point with Bader charges (10 atoms, 576 k-points): 41 s on 4 vCPUs (Intel Xeon)."]}}